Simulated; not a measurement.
{"series": "Ions by the loss of H from CH2X2, in the gas", "what_changes": "the ligand X", "about": "These values are gathered from the members' own records, and the series may have further members that aren't given here. A pair of members is compared in the methods that have both. The methods disagree on it if two put it in opposite orders, each by more than any stated margin, and it's otherwise too close to tell if one is within that margin. Signs are counted likewise. A percentage is null where the mean size is within the margin. Agreement between methods doesn't show that they're right.", "quantities": [{"quantity": "the threshold at 0 K of dissociative attachment, with the electron on what is lost, in eV", "methods_and_checks": ["A threshold is the least energy that an electron has to bring for the parts at rest, with no barrier or resonance calculated, and a negative one means that the step gives out energy. Single points in PySCF, in a triple-zeta basis with diffuse functions (quadruple zeta for CCSD(T)), on ωB97X-D3(BJ) structures, with a shared spin–orbit shift and, unless the value is vertical, zero-point energy. A member may never have been made. Each ion has the lowest form that any start reached. Other isomers weren't searched for, and may lie lower. Thresholds of attachment aren't checked against measurements."], "members": [{"member": "e⁻ + CH2F2 → CHF2 + H⁻ (X = F)", "ωB97M-V": 3.53, "PBE0-D3(BJ)": 3.53, "r²SCAN-D4": 3.38, "B2GP-PLYP-D3(BJ)": 3.7, "CCSD(T)": 3.6}, {"member": "e⁻ + CH2Cl2 → CHCl2 + H⁻ (X = Cl)", "ωB97M-V": 3.28, "PBE0-D3(BJ)": 3.28, "r²SCAN-D4": 3.12, "B2GP-PLYP-D3(BJ)": 3.46, "CCSD(T)": 3.35}, {"member": "e⁻ + CH2Br2 → CHBr2 + H⁻ (X = Br)", "ωB97M-V": 3.36, "PBE0-D3(BJ)": 3.37, "r²SCAN-D4": 3.21, "B2GP-PLYP-D3(BJ)": 3.53, "CCSD(T)": 3.4}, {"member": "e⁻ + CH2I2 → CHI2 + H⁻ (X = I)", "ωB97M-V": 3.34, "PBE0-D3(BJ)": 3.34, "r²SCAN-D4": 3.18, "B2GP-PLYP-D3(BJ)": 3.51, "CCSD(T)": 3.35}], "agreement": {"margin": 0.05, "all methods": {"on_each_member's_sign": {"agree": 4, "disagree": 0}, "on_each_pair's_order": {"agree": 3, "disagree": 0, "too_close_to_tell": 3}}, "PBE0-D3(BJ) against ωB97M-V": {"on_each_member's_sign": {"agree": 4, "disagree": 0}, "on_each_pair's_order": {"agree": 5, "disagree": 0, "too_close_to_tell": 1}, "mean_difference": 0.0025, "mean_absolute_difference_as_percent_of_the_mean_size": 0.1, "mean_absolute_difference_in_changes_between_members_as_percent_of_their_mean_size": 3.9}, "r²SCAN-D4 against ωB97M-V": {"on_each_member's_sign": {"agree": 4, "disagree": 0}, "on_each_pair's_order": {"agree": 5, "disagree": 0, "too_close_to_tell": 1}, "mean_difference": -0.155, "mean_absolute_difference_as_percent_of_the_mean_size": 4.6, "mean_absolute_difference_in_changes_between_members_as_percent_of_their_mean_size": 5.2}, "B2GP-PLYP-D3(BJ) against ωB97M-V": {"on_each_member's_sign": {"agree": 4, "disagree": 0}, "on_each_pair's_order": {"agree": 4, "disagree": 0, "too_close_to_tell": 2}, "mean_difference": 0.173, "mean_absolute_difference_as_percent_of_the_mean_size": 5.1, "mean_absolute_difference_in_changes_between_members_as_percent_of_their_mean_size": 3.9}, "CCSD(T) against ωB97M-V": {"on_each_member's_sign": {"agree": 4, "disagree": 0}, "on_each_pair's_order": {"agree": 3, "disagree": 0, "too_close_to_tell": 3}, "mean_difference": 0.0475, "mean_absolute_difference_as_percent_of_the_mean_size": 1.4, "mean_absolute_difference_in_changes_between_members_as_percent_of_their_mean_size": 27.3}}}, {"quantity": "the threshold at 0 K of dissociative ionisation, in eV", "methods_and_checks": ["A threshold is the least energy that an electron has to bring for the parts at rest, with no barrier or resonance calculated, and a negative one means that the step gives out energy. Single points in PySCF, in a triple-zeta basis with diffuse functions (quadruple zeta for CCSD(T)), on ωB97X-D3(BJ) structures, with a shared spin–orbit shift and, unless the value is vertical, zero-point energy. A member may never have been made. Each ion has the lowest form that any start reached. Other isomers weren't searched for, and may lie lower. The check that follows covers only the members that are marked as within it. On 16 measured thresholds of dissociative ionisation (of halomethanes, three hydrides and three carbonyls), ωB97M-V is off by a mean of 0.25 eV (2.1%), which passes the limit of 3% that was set beforehand, as do its trends."], "members": [{"member": "e⁻ + CH2F2 → CHF2⁺ + H + 2 e⁻ (X = F)", "note": "It's within the check.", "ωB97M-V": 12.89, "PBE0-D3(BJ)": 12.9, "r²SCAN-D4": 12.88, "B2GP-PLYP-D3(BJ)": 12.92, "CCSD(T)": 12.99}, {"member": "e⁻ + CH2Br2 → CHBr2⁺ + H + 2 e⁻ (X = Br)", "note": "It's within the check.", "ωB97M-V": 12.17, "PBE0-D3(BJ)": 12.07, "r²SCAN-D4": 12.0, "B2GP-PLYP-D3(BJ)": 12.07, "CCSD(T)": 12.2}, {"member": "e⁻ + CH2I2 → CHI2⁺ + H + 2 e⁻ (X = I)", "note": "It's within the check.", "ωB97M-V": 11.92, "PBE0-D3(BJ)": 11.75, "r²SCAN-D4": 11.66, "B2GP-PLYP-D3(BJ)": 11.7, "CCSD(T)": 11.81}], "agreement": {"margin": 0.05, "all methods": {"on_each_member's_sign": {"agree": 3, "disagree": 0}, "on_each_pair's_order": {"agree": 3, "disagree": 0}}, "PBE0-D3(BJ) against ωB97M-V": {"on_each_member's_sign": {"agree": 3, "disagree": 0}, "on_each_pair's_order": {"agree": 3, "disagree": 0}, "mean_difference": -0.0867, "mean_absolute_difference_as_percent_of_the_mean_size": 0.8, "mean_absolute_difference_in_changes_between_members_as_percent_of_their_mean_size": 18.6}, "r²SCAN-D4 against ωB97M-V": {"on_each_member's_sign": {"agree": 3, "disagree": 0}, "on_each_pair's_order": {"agree": 3, "disagree": 0}, "mean_difference": -0.147, "mean_absolute_difference_as_percent_of_the_mean_size": 1.2, "mean_absolute_difference_in_changes_between_members_as_percent_of_their_mean_size": 25.8}, "B2GP-PLYP-D3(BJ) against ωB97M-V": {"on_each_member's_sign": {"agree": 3, "disagree": 0}, "on_each_pair's_order": {"agree": 3, "disagree": 0}, "mean_difference": -0.0967, "mean_absolute_difference_as_percent_of_the_mean_size": 0.9, "mean_absolute_difference_in_changes_between_members_as_percent_of_their_mean_size": 25.8}, "CCSD(T) against ωB97M-V": {"on_each_member's_sign": {"agree": 3, "disagree": 0}, "on_each_pair's_order": {"agree": 3, "disagree": 0}, "mean_difference": 0.00667, "mean_absolute_difference_as_percent_of_the_mean_size": 0.6, "mean_absolute_difference_in_changes_between_members_as_percent_of_their_mean_size": 21.6}}}, {"quantity": "the threshold at 0 K of dissociative attachment, with the electron on what remains, in eV", "methods_and_checks": ["A threshold is the least energy that an electron has to bring for the parts at rest, with no barrier or resonance calculated, and a negative one means that the step gives out energy. Single points in PySCF, in a triple-zeta basis with diffuse functions (quadruple zeta for CCSD(T)), on ωB97X-D3(BJ) structures, with a shared spin–orbit shift and, unless the value is vertical, zero-point energy. A member may never have been made. Each ion has the lowest form that any start reached. Other isomers weren't searched for, and may lie lower. Thresholds of attachment aren't checked against measurements."], "members": [{"member": "e⁻ + CH2F2 → CHF2⁻ + H (X = F)", "ωB97M-V": 3.54, "PBE0-D3(BJ)": 3.64, "r²SCAN-D4": 3.59, "B2GP-PLYP-D3(BJ)": 3.61, "CCSD(T)": 3.61}, {"member": "e⁻ + CH2Br2 → CHBr2⁻ + H (X = Br)", "ωB97M-V": 2.44, "PBE0-D3(BJ)": 2.42, "r²SCAN-D4": 2.33, "B2GP-PLYP-D3(BJ)": 2.43, "CCSD(T)": 2.39}, {"member": "e⁻ + CH2I2 → CHI2⁻ + H (X = I)", "ωB97M-V": 2.21, "PBE0-D3(BJ)": 2.15, "r²SCAN-D4": 2.06, "B2GP-PLYP-D3(BJ)": 2.18, "CCSD(T)": 2.14}], "agreement": {"margin": 0.05, "all methods": {"on_each_member's_sign": {"agree": 3, "disagree": 0}, "on_each_pair's_order": {"agree": 3, "disagree": 0}}, "PBE0-D3(BJ) against ωB97M-V": {"on_each_member's_sign": {"agree": 3, "disagree": 0}, "on_each_pair's_order": {"agree": 3, "disagree": 0}, "mean_difference": 0.00667, "mean_absolute_difference_as_percent_of_the_mean_size": 2.2, "mean_absolute_difference_in_changes_between_members_as_percent_of_their_mean_size": 12.0}, "r²SCAN-D4 against ωB97M-V": {"on_each_member's_sign": {"agree": 3, "disagree": 0}, "on_each_pair's_order": {"agree": 3, "disagree": 0}, "mean_difference": -0.07, "mean_absolute_difference_as_percent_of_the_mean_size": 3.8, "mean_absolute_difference_in_changes_between_members_as_percent_of_their_mean_size": 15.0}, "B2GP-PLYP-D3(BJ) against ωB97M-V": {"on_each_member's_sign": {"agree": 3, "disagree": 0}, "on_each_pair's_order": {"agree": 3, "disagree": 0}, "mean_difference": 0.01, "mean_absolute_difference_as_percent_of_the_mean_size": 1.3, "mean_absolute_difference_in_changes_between_members_as_percent_of_their_mean_size": 7.5}, "CCSD(T) against ωB97M-V": {"on_each_member's_sign": {"agree": 3, "disagree": 0}, "on_each_pair's_order": {"agree": 3, "disagree": 0}, "mean_difference": -0.0167, "mean_absolute_difference_as_percent_of_the_mean_size": 2.3, "mean_absolute_difference_in_changes_between_members_as_percent_of_their_mean_size": 10.5}}}]}